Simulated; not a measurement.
{"formula": "CrNbN", "space_group": "P4/nmm", "property": "electric field gradients and quadrupole couplings", "method": {"name": "r²SCAN", "program": "dft", "known_error": "In our tests on 74 crystals, none a known magnet or with a U, 83 quadrupole couplings lay typically 10% from the measured ones, but small ones can be far off, and in four salts with nearly degenerate d orbitals Fe's Mössbauer splittings were mostly 1.6 to 3 times too large."}, "notes": ["The gradients are for atoms at rest. Vzz is the tensor's principal value of largest size. A coupling is the size of eQVzz/h, for the isotope's tabulated quadrupole moment Q (Stone, IAEA, INDC(NDS)-0833, 2021).", "The gradients are those of the magnetic state, whose order, uneven filling of the orbitals or slight distortion can give a site a gradient or an asymmetry that the structure's symmetry forbids. Where it makes a site's atoms differ, the largest is given. An NQR line leaves out the hyperfine field of that order, which would split it.", "The remaining notes are on the crystal's structure and ground state.", "r²SCAN can give a metal moments that are too large, or that the real one lacks, and can choose the wrong order.", "r²SCAN puts the magnetic metals Cr, Fe and Co too low in energy beside many of their compounds, so this crystal's energy above the hull may be too high."], "caution": "Some of these results are doubtful; see the notes after them.", "values": {"sites": {"Cr": {"Vzz_1e21_V_per_m2": -1.67, "asymmetry": 0.0, "isotope": "53Cr", "quadrupole_coupling_size_MHz": 6.06, "highest_NQR_line_MHz": 3.03}, "Nb": {"Vzz_1e21_V_per_m2": 5.61, "asymmetry": 0.0, "Vzz_axis": "along c (towards a neighbouring N)", "isotope": "93Nb", "quadrupole_coupling_size_MHz": 43.4, "highest_NQR_line_MHz": 7.23}, "N": {"Vzz_1e21_V_per_m2": 1.12, "asymmetry": 0.0, "isotope": "14N", "quadrupole_coupling_size_MHz": 0.556, "highest_NQR_line_MHz": 0.417}}}, "structure": {"origin_choice": 2, "cell": {"a": 3.027, "c": 7.405}, "sites": [["Cr", "2c", 0.25, 0.25, 0.0894], ["Nb", "2c", 0.25, 0.25, 0.6746], ["N", "2c", 0.25, 0.25, 0.3636]], "relaxed_in": "r²SCAN", "starting_structure": "a measured one from the Crystallography Open Database"}, "ground_state": {"method": "r²SCAN", "program": "dft", "energy_above_hull_meV_per_atom": 70, "magnetic_order": "antiferromagnetic"}, "notes_on_the_results": {"notes": ["By Löwdin's projections, Nb's d orbitals hold 3.95 electrons, and dxy + dx²−y² − (dxz + dyz)/2 − dz² is −0.14, with z along the axis of Vzz. These counts move charge from anions to cations, so they compare only between sites with like neighbours, and to about 0.03 electron. A positive imbalance makes Vzz more positive, but uneven p orbitals, which aren't counted, often outweigh it.", "At Cr and N, a coarser mesh of k-points may change the gradient by up to a quarter, or by 0.04 × 10²¹ V/m² where it is small."]}, "run_times": {"this_property": ["r²SCAN single point with electric field gradients, 2 runs (12 atoms, spin-polarised): 19 s (1,350 k-points) and 22 s (676 k-points) on 16 vCPUs.", "r²SCAN single point (12 atoms, 648 k-points, spin-polarised): 20 s on 16 vCPUs (AMD EPYC).", "Together these used 16 vCPU-minutes."]}}